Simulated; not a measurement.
{"formula": "C12H14CuN4O4", "space_group": "P2_1", "property": "band gap and magnetic moments under pressure", "method": {"name": "r²SCAN+rVV10, from cells of slightly less and more volume with the shape and atoms relaxed, at 0 K", "program": "dft", "known_error": "In our tests of r²SCAN on nine mostly stiff crystals without moments, the gap's dE/d ln V was on average 1.0 eV from the measured one and its dE/dP 7 meV per GPa, though a soft crystal's error per GPa can be many times that, and those tests say nothing of a magnet's slopes."}, "notes": ["Its molecules, chains or layers are only weakly bound to one another, so the modulus, and any slope per GPa, is rough.", "The remaining notes are on the crystal's structure and ground state.", "r²SCAN binds monovalent Cu in oxides too weakly against divalent Cu and the metal, by about 0.1 eV for each Cu atom in our test against measurement. So it makes Cu₂O unstable against CuO and Cu, though the real one is stable.", "Without a U, the gap in r²SCAN+rVV10 of a compound with moments on an open d shell can be several times too narrow.", "r²SCAN+rVV10 can choose the wrong magnetic order, or give one to a crystal that really has none."], "caution": "Some of these results are doubtful; see the notes after them.", "values": {"gap_slope_with_pressure_meV_per_GPa": -53.0, "gap_slope_with_log_volume_eV": 0.57, "least_direct_gap_slope_with_log_volume_eV": 2.15, "log_moment_slope_with_log_volume": null, "hydrostatic_bulk_modulus_GPa": 10.7}, "structure": {"cell": {"a": 7.416, "b": 9.411, "c": 9.482, "beta": 89.95}, "sites": [["Cu", "2a", 0.2348, 0.0023, 0.2477], ["C", "2a", 0.0009, 0.1918, 0.7074], ["C", "2a", 0.098, 0.6798, 0.7937], ["C", "2a", 0.0882, 0.497, 0.9336], ["C", "2a", 0.1801, 0.0732, 0.5188], ["C", "2a", 0.191, 0.158, 0.656], ["C", "2a", 0.2442, 0.5671, 0.9617], ["C", "2a", 0.2708, 0.4046, 0.5657], ["C", "2a", 0.329, 0.9117, 0.9799], ["C", "2a", 0.3902, 0.7913, 0.8795], ["C", "2a", 0.414, 0.4927, 0.5878], ["C", "2a", 0.4534, 0.841, 0.7361], ["C", "2a", 0.4615, 0.3035, 0.7122], ["O", "2a", 0.1276, 0.9485, 0.5275], ["O", "2a", 0.2595, 0.8654, 0.0942], ["O", "2a", 0.223, 0.1368, 0.4045], ["O", "2a", 0.3567, 0.0376, 0.95], ["N", "2a", 0.0026, 0.0679, 0.1716], ["N", "2a", 0.2497, 0.6817, 0.8726], ["N", "2a", 0.3033, 0.2851, 0.6448], ["N", "2a", 0.4675, 0.929, 0.3198], ["H", "2a", 0.005, 0.2371, 0.8128], ["H", "2a", 0.067, 0.7568, 0.7127], ["H", "2a", 0.067, 0.7656, 0.364], ["H", "2a", 0.0762, 0.5932, 0.2875], ["H", "2a", 0.0356, 0.4017, 0.9806], ["H", "2a", 0.1497, 0.4161, 0.5041], ["H", "2a", 0.2572, 0.0907, 0.734], ["H", "2a", 0.3416, 0.8697, 0.6674], ["H", "2a", 0.3524, 0.5475, 0.0347], ["H", "2a", 0.4391, 0.5965, 0.5443], ["H", "2a", 0.5344, 0.7598, 0.6847], ["H", "2a", 0.5023, 0.7397, 0.9348], ["H", "2a", 0.4826, 0.7265, 0.2161], ["H", "2a", 0.4615, 0.4345, 0.2507]], "relaxed_in": "r²SCAN+rVV10", "starting_structure": "a measured one from the Crystallography Open Database"}, "ground_state": {"method": "r²SCAN+rVV10", "program": "dft", "energy_above_hull_meV_per_atom": 204, "band_gap_eV": 1.84, "magnetic_order": "ferromagnetic", "kind_of_order_is_decided_in_this_method": false}, "notes_on_the_results": {"notes": ["With 2% less and more volume (steps of 0.02 in ln V), and the shape and atoms relaxed, in the same magnetic order, the pressure changes by +0.22 and −0.21 GPa, which is a bulk modulus of 10.7 GPa. Each 1% of volume changes a by 0.50%, b by 0.93% and c by −0.43%, and the angles too.", "The r²SCAN+rVV10 gap changes by −12 meV when squeezed and by +11 meV when stretched, so dE/d ln V is 0.57 eV and dE/dP is −53.0 meV per GPa.", "The least direct gap changes by −44 meV when squeezed and by +42 meV when stretched, so its dE/d ln V is 2.15 eV and its dE/dP is −201.1 meV per GPa.", "The moments are too weak for a slope, at 0.033 μB per atom. From the squeezed cell to the stretched one, the integral of the spin density's size is 0.033, 0.033 and 0.033 μB per atom.", "A slope of under 1 eV in the volume is within the method's error, so even its sign is unsure.", "The remaining notes are on the crystal's structure and ground state.", "Its volume ends 7% smaller and its cell's b ends 6% shorter than in the measured structure from which it began. The calculation leaves out thermal and zero-point expansion.", "The magnetic order is undecided, since the lowest states are too close to rank with confidence. The spins lie 7.4 Å or more apart and hardly couple, so they would be paramagnetic at all but the lowest temperatures."]}, "run_times": {"this_property": ["r²SCAN+rVV10 relaxation in a fixed cell, 9 runs (70 atoms, 60 k-points, spin-polarised): from 2.5 min (8 steps) to 8.9 min (9 steps) on 16 vCPUs, summing to 50 min.", "r²SCAN+rVV10 single point with band energies, 3 runs (70 atoms, 60 k-points, spin-polarised): from 3.4 min (bands at 50 k-points) to 4.6 min (bands at 58 k-points) on 16 vCPUs (Intel Xeon), summing to 12 min.", "Together these used 16 vCPU-hours."]}}